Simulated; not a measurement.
{"conductor": "Ir (fcc)", "boundary": "Σ11 (113)[1-10] symmetric tilt boundary", "disorientation_deg": 50.5, "guest": "Mo", "series": ["The resistance that guests add to the Σ11 (113)[1-10] symmetric tilt boundary of Ir (fcc)", "The resistance that Mo adds to conductors' grain boundaries"], "method": "Landauer transmission at zero bias between two semi-infinite perfect crystals, from plane-wave PAW DFT in our DFT code, in r²SCAN, PBEsol, LAK (the meta-GGA of Lebeda, Aschebrock and Kümmel) and PBEsol+SOC (with spin–orbit coupling), all on one structure. The junction's potential comes from a slab of 43 atoms, with about 15 Å or more of each crystal, k-points that span 38 Å or more, a Gaussian smearing of 0.1 eV and no search for lower electronic states. Each crystal's potential comes from a bulk run of its own. The plane waves fade out smoothly around 570 eV in r²SCAN, 330 eV in PBEsol, 570 eV in LAK and 330 eV in PBEsol+SOC. The conductance per area, G, is averaged over the electrons' energies at 300 K, with the atoms at rest, and is summed over 1,353 inequivalent k-points in r²SCAN, which the program refined. With G₁ and G₂ the perfect crystals' ballistic conductances, the specific resistance is 1/G − (1/G₁ + 1/G₂)/2, a formula that takes the arriving electrons' directions to be randomised. 1 fΩ m² is 10⁻¹⁵ Ω m². Those sizes and methods are of the cell with 8.16 guests per nm². The clean boundary has the same cutoffs, in its own repeat.", "structure_found_by": "The clean boundary is flat, ordered and at 0 K. 2,755 trials on interatomic potentials, ranked by the learned potential PET-MAD, proposed its forms. r²SCAN relaxed the best in a periodic bicrystal, whose boundaries are about 13 Å apart, and this is the lowest that ended soundly, or the simplest that ties with it. It was then set between two perfect crystals at r²SCAN's lattice, which were held at the offset of that bicrystal's grains, and r²SCAN relaxed the 20 Å between them again, in a slab with about 7 Å or more of each. At 1.17 guests per nm², a learned potential proposed the guest's sites, r²SCAN relaxed 4 of them, and the lowest sound one was taken. Each denser cell starts from that site in a smaller repeat, with no new search, so it needn't be the lowest form at its coverage, and whether it would form wasn't calculated. Every cell was relaxed as a bicrystal with guests at one of its two boundaries, whose grains could part and slide, and then between perfect crystals as the clean one was. The guests are an ordered array, and not a random one. The dilute guest had no moment over 0.1 μB, so no cell has spin.", "tests": "On 15 ordered grain boundaries in 11 conductors, 25 Å of each crystal in the slab changed the resistance by at most 0.5%. Relaxing a region about 10 Å thicker around each of those boundaries changed its resistance by at most 2%. As a second code, SIESTA with TBtrans repeated 200 of our smaller ordered boundaries in PBEsol, on the same structures and by the same formula. Of those, 95 had a guest, and 183 were drawn at random. It gave no result on 2 more. Our DFT code's whole resistance differed from SIESTA's by a median 1.3%, and by at most 20%. In seven null tests, in which the guest was the host's own atom in a shaken supercell, the resistance came within 1.5% of the clean boundary's, and our margin for a real change is twice that. Without the refined run, what the guests add in the main method moved by a median 0.2% of the clean boundary's resistance, and by at most 3%, in 51 cells of 19 cases. A null test at copper's coherent twin was then 3.6% off, so without that run the margin is 7% at a boundary that reflects under a tenth.", "lab_check": "We found no usable measurement of what a known amount of an impurity adds to a boundary's resistance. On elemental metals' clean boundaries this method missed its lab check, as in earlier studies, since real polycrystals resisted up to several times as much.", "the_dilute_site": {"about": "In r²SCAN, PBEsol and RPBE, on r²SCAN's structures, scaled to each method's lattice, at a fixed length and at 0 K. A negative energy favours the boundary over the guest's lowest site in the bulk. In 20 tests, twice the area moved such an energy by about 0.04 eV on average (3 to 6% of the mean size), and by 0.2 eV at most. The lab check above isn't of these energies.", "sort": "in place of Ir", "distance_from_the_boundary's_plane_A": 2.32, "segregation_energy_eV": {"r²SCAN": -0.04, "PBEsol": -0.05, "RPBE": -0.04}}, "by_coverage": [{"guests_per_nm2": 1.17, "guests'_spacing_along_their_rows_and_between_those_A": [9.0, 9.5], "doubts": ["Some of these results are doubtful; see the notes after them."], "results": {"r²SCAN": {"specific_resistance_fOhm_m2": 0.344, "conductance_per_fOhm_m2": 1.198, "perfect_crystal's_ballistic_conductance_per_fOhm_m2": 2.04, "percent_of_channels_reflected": 41.2, "program's_estimate_of_the_k_sum's_error_in_the_conductance_percent": 0.8}, "PBEsol": {"specific_resistance_fOhm_m2": 0.335, "conductance_per_fOhm_m2": 1.215, "perfect_crystal's_ballistic_conductance_per_fOhm_m2": 2.05, "percent_of_channels_reflected": 40.8, "program's_estimate_of_the_k_sum's_error_in_the_conductance_percent": 0.9}, "LAK": {"specific_resistance_fOhm_m2": 0.362, "conductance_per_fOhm_m2": 1.161, "perfect_crystal's_ballistic_conductance_per_fOhm_m2": 2.0, "percent_of_channels_reflected": 42.1, "program's_estimate_of_the_k_sum's_error_in_the_conductance_percent": 0.8}, "PBEsol+SOC": {"specific_resistance_fOhm_m2": 0.389, "conductance_per_fOhm_m2": 1.105, "perfect_crystal's_ballistic_conductance_per_fOhm_m2": 1.94, "percent_of_channels_reflected": 43.0, "program's_estimate_of_the_k_sum's_error_in_the_conductance_percent": 1.0}}, "clean_boundary's_specific_resistance_fOhm_m2": {"r²SCAN": 0.284, "PBEsol": 0.279, "LAK": 0.298, "PBEsol+SOC": 0.328}, "added_resistance_fOhm_m2": {"r²SCAN": 0.06, "PBEsol": 0.057, "LAK": 0.064, "PBEsol+SOC": 0.061}, "added_as_percent_of_the_clean": {"r²SCAN": 21, "PBEsol": 20, "LAK": 21, "PBEsol+SOC": 19}, "agreement": "All 4 methods with a value have it raise the resistance, by 19% to 21%.", "in_r²SCAN": {"guest's_neighbours_within_1.25_times_its_shortest_bonds_A": {"Ir": [2.64, 2.64, 2.65, 2.71, 2.71, 2.71, 2.71, 2.74, 2.75, 2.75, 2.75, 2.75]}, "widening_over_the_clean_boundary_A": 0.0, "grains'_slide_from_the_start_A": 0.0, "largest_change_in_a_distance_under_3.5_A_from_the_start_A": 0.01, "guest's_Bader_charge_e": 1.23}, "notes_on_the_results": {"doubts": ["In r²SCAN and PBEsol and LAK and PBEsol+SOC this cell or the clean one lacks the second, refined self-consistent run, so their difference is less sure."]}}, {"guests_per_nm2": 2.72, "guests'_spacing_along_their_rows_and_between_those_A": [6.1, 6.0], "doubts": ["Some of these results are doubtful; see the notes after them."], "results": {"r²SCAN": {"specific_resistance_fOhm_m2": 0.401, "conductance_per_fOhm_m2": 1.121, "perfect_crystal's_ballistic_conductance_per_fOhm_m2": 2.04, "percent_of_channels_reflected": 45.0, "program's_estimate_of_the_k_sum's_error_in_the_conductance_percent": 0.7}, "PBEsol": {"specific_resistance_fOhm_m2": 0.388, "conductance_per_fOhm_m2": 1.141, "perfect_crystal's_ballistic_conductance_per_fOhm_m2": 2.05, "percent_of_channels_reflected": 44.3, "program's_estimate_of_the_k_sum's_error_in_the_conductance_percent": 0.8}, "LAK": {"specific_resistance_fOhm_m2": 0.423, "conductance_per_fOhm_m2": 1.085, "perfect_crystal's_ballistic_conductance_per_fOhm_m2": 2.0, "percent_of_channels_reflected": 45.9, "program's_estimate_of_the_k_sum's_error_in_the_conductance_percent": 0.7}, "PBEsol+SOC": {"specific_resistance_fOhm_m2": 0.445, "conductance_per_fOhm_m2": 1.041, "perfect_crystal's_ballistic_conductance_per_fOhm_m2": 1.94, "percent_of_channels_reflected": 46.3, "program's_estimate_of_the_k_sum's_error_in_the_conductance_percent": 0.9}}, "clean_boundary's_specific_resistance_fOhm_m2": {"r²SCAN": 0.284, "PBEsol": 0.279, "LAK": 0.298, "PBEsol+SOC": 0.328}, "added_resistance_fOhm_m2": {"r²SCAN": 0.117, "PBEsol": 0.11, "LAK": 0.125, "PBEsol+SOC": 0.117}, "added_as_percent_of_the_clean": {"r²SCAN": 41, "PBEsol": 39, "LAK": 42, "PBEsol+SOC": 35}, "agreement": "All 4 methods with a value have it raise the resistance, by 35% to 42%.", "in_r²SCAN": {"guest's_neighbours_within_1.25_times_its_shortest_bonds_A": {"Ir": [2.64, 2.64, 2.65, 2.69, 2.69, 2.71, 2.71, 2.74, 2.75, 2.75, 2.76, 2.76]}, "widening_over_the_clean_boundary_A": 0.01, "grains'_slide_from_the_start_A": 0.02, "largest_change_in_a_distance_under_3.5_A_from_the_start_A": 0.06, "guest's_Bader_charge_e": 1.23}, "notes_on_the_results": {"doubts": ["In r²SCAN and PBEsol and LAK and PBEsol+SOC this cell or the clean one lacks the second, refined self-consistent run, so their difference is less sure."]}}, {"guests_per_nm2": 8.16, "guests'_spacing_along_their_rows_and_between_those_A": [2.7, 4.5], "doubts": ["Some of these results are doubtful; see the notes after them."], "results": {"r²SCAN": {"specific_resistance_fOhm_m2": 0.739, "conductance_per_fOhm_m2": 0.8127, "perfect_crystal's_ballistic_conductance_per_fOhm_m2": 2.04, "percent_of_channels_reflected": 60.1, "program's_estimate_of_the_k_sum's_error_in_the_conductance_percent": 0.8}, "PBEsol": {"specific_resistance_fOhm_m2": 0.701, "conductance_per_fOhm_m2": 0.8412, "perfect_crystal's_ballistic_conductance_per_fOhm_m2": 2.05, "percent_of_channels_reflected": 58.9, "program's_estimate_of_the_k_sum's_error_in_the_conductance_percent": 0.8}, "LAK": {"specific_resistance_fOhm_m2": 0.79, "conductance_per_fOhm_m2": 0.7756, "perfect_crystal's_ballistic_conductance_per_fOhm_m2": 2.0, "percent_of_channels_reflected": 61.3, "program's_estimate_of_the_k_sum's_error_in_the_conductance_percent": 0.7}, "PBEsol+SOC": {"specific_resistance_fOhm_m2": 0.757, "conductance_per_fOhm_m2": 0.7858, "perfect_crystal's_ballistic_conductance_per_fOhm_m2": 1.94, "percent_of_channels_reflected": 59.5, "program's_estimate_of_the_k_sum's_error_in_the_conductance_percent": 0.8}}, "clean_boundary's_specific_resistance_fOhm_m2": {"r²SCAN": 0.284, "PBEsol": 0.279, "LAK": 0.298, "PBEsol+SOC": 0.328}, "added_resistance_fOhm_m2": {"r²SCAN": 0.455, "PBEsol": 0.422, "LAK": 0.492, "PBEsol+SOC": 0.429}, "added_as_percent_of_the_clean": {"r²SCAN": 160, "PBEsol": 152, "LAK": 165, "PBEsol+SOC": 131}, "agreement": "All 4 methods with a value have it raise the resistance, by 131% to 165%.", "in_r²SCAN": {"guest's_neighbours_within_1.25_times_its_shortest_bonds_A": {"Ir": [2.64, 2.68, 2.68, 2.76, 2.76, 2.76, 2.76, 2.76, 2.78, 2.78], "Mo": [2.72, 2.72]}, "widening_over_the_clean_boundary_A": 0.05, "grains'_slide_from_the_start_A": 0.03, "largest_change_in_a_distance_under_3.5_A_from_the_start_A": 0.06, "guest's_Bader_charge_e": 1.02}, "notes_on_the_results": {"doubts": ["In r²SCAN and PBEsol and LAK and PBEsol+SOC this cell or the clean one lacks the second, refined self-consistent run, so their difference is less sure."]}}], "the_boundary": {"about": "In r²SCAN, for the clean boundary in the periodic bicrystal. A bond joins atoms within 3.28 Å. An atom is disturbed if its neighbours lie, as a root mean square, over a tenth of the shortest bond from their places in either grain.", "lattice_constants_A": [3.845, 3.845, 3.845], "energy_J_m2": 0.605, "excess_volume_A3_per_A2": 0.13, "repeat's_area_A2": 12.3, "the_boundary's_plane_is": "a mirror", "disturbed_atoms_per_nm2": 24.5, "net_bonds_missing_per_nm2": 8.2, "shortest_distances_A": {"bicrystal": {"Ir–Ir": 2.58}, "bulk": {"Ir–Ir": 2.72}}}, "structure_at_8.16_guests_per_nm2": {"guest's_place_among_the_atoms_between_counted_from_0": 6, "repeat_in_the_plane_A": [[2.7188, 0.0, 0.0], [1.3594, 4.5086, 0.0]], "lower_crystal": {"fills_the_heights_below_A": 2.956, "vectors_A": [[-2.7188, 0.0, 0.0], [1.3594, -4.5086, 0.0], [1.3594, -2.0494, 1.1593]], "atoms_A": [["Ir", 2.038, 1.031, 5.854]]}, "atoms_between_A": [["Ir", 0.679, 0.618, 3.543], ["Ir", 3.398, 3.081, 4.695], ["Ir", 2.038, 1.03, 5.839], ["Ir", 2.039, 3.501, 7.034], ["Ir", 0.679, 1.466, 8.191], ["Ir", 3.398, 3.902, 9.338], ["Mo", 2.039, 1.854, 10.583], ["Ir", 2.039, 4.289, 11.599], ["Ir", 0.679, 2.273, 12.953], ["Ir", 2.039, 4.303, 14.19], ["Ir", 2.039, 1.826, 15.284], ["Ir", 3.398, 3.875, 16.475], ["Ir", 0.679, 1.421, 17.622], ["Ir", 2.039, 3.47, 18.781], ["Ir", 2.039, 1.011, 19.938], ["Ir", 3.398, 3.056, 21.101], ["Ir", 0.679, 0.595, 22.254]], "upper_crystal": {"fills_the_heights_above_A": 22.842, "vectors_A": [[2.7188, 0.0, 0.0], [-1.3594, 4.5086, 0.0], [-1.3594, 2.0494, 1.1593]], "atoms_A": [["Ir", 2.039, 3.465, 18.784]]}}, "notes_on_the_results": {"doubts": ["In r²SCAN the guest hardly binds to this boundary, if at all, so it wouldn't gather there. Its site lies 2.3 Å from the plane."]}, "run_times": ["r²SCAN relaxation between two leads, in our DFT code, 2 runs (29 atoms): 38 to 60 s each on 16 vCPUs (AMD EPYC).", "r²SCAN relaxation of a bicrystal and its third vector, in our DFT code (154 atoms): 473 s on 32 vCPUs (AMD EPYC 9755).", "r²SCAN relaxation of a bicrystal and its third vector, in our DFT code (154 atoms): 13 s on one H200.", "r²SCAN relaxation between two leads, in our DFT code, 2 runs (87 to 203 atoms): 262 to 2,787 s each on 32 vCPUs (Intel Xeon).", "r²SCAN transmission in our DFT code (301 atoms): 622 s on one H100.", "PBEsol transmission in our DFT code (301 atoms): 397 s on one H100.", "LAK transmission in our DFT code (301 atoms): 612 s on one H100.", "PBEsol+SOC transmission in our DFT code, 2 runs (129 to 301 atoms): 514 to 3,336 s each on one H100.", "r²SCAN transmission in our DFT code, 2 runs (43 atoms): 221 to 1,100 s each on 16 vCPUs (AMD EPYC, Intel Xeon 6975P-C).", "PBEsol transmission in our DFT code, 2 runs (43 atoms): 133 to 723 s each on 16 vCPUs (AMD EPYC, AMD EPYC 9755).", "LAK transmission in our DFT code, 2 runs (43 atoms): 226 to 1,584 s each on 16 vCPUs (AMD EPYC, AMD EPYC 9755).", "PBEsol+SOC transmission in our DFT code, 2 runs (43 atoms): 1,476 to 2,326 s each on 32 vCPUs (AMD EPYC 9755, Intel Xeon).", "r²SCAN relaxation of a bicrystal and its third vector, in our DFT code, 4 runs (22 to 66 atoms): 23 to 178 s each on 16 vCPUs (AMD EPYC, AMD EPYC 9R45, Intel Xeon 6975P-C).", "r²SCAN transmission in our DFT code (129 atoms): 1,414 s on 32 vCPUs (AMD EPYC).", "PBEsol transmission in our DFT code (129 atoms): 1,011 s on 32 vCPUs (AMD EPYC).", "LAK transmission in our DFT code (129 atoms): 3,781 s on 32 vCPUs (AMD EPYC 9755)."]}